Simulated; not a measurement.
{"title": "The residual resistivity of Al3Sc (L12) with Zn on sites of Al, 2.9 for each 100 of all its sites, which is 4% of its Al sites", "composition, at.%": {"Sc": 25.0, "Al": 72.1, "Zn": 2.9}, "the perfect crystal": "Al3Sc (L12), Pm-3m (221)", "series": ["The residual resistivity of Al3Sc (L12) with Zn on sites of Al", "The residual resistivity of Al3Sc (L12) with defects, about 3 for each 100 of all the crystal's sites", "The residual resistivity of aluminides with Zn on sites of Al, about 3 for each 100 of all the crystal's sites"], "method": "The Kubo–Greenwood formula, summed by our own script on the levels and velocities of plane-wave PAW DFT in VASP 6.6.1, in r²SCAN, PBEsol and LDA, all on structures that PBEsol relaxed at 400 eV on 2×2×2 k-points. Each method has one self-consistent run on each cell, on 8 other inequivalent k-points, at 400 eV, with a Gaussian smearing of 0.1 eV and the PBE PAW datasets Al, Sc_sv and Zn. The runs have no spin, and no moments were tried. A periodic cell conducts perfectly by itself, so each one's conductivity, as a mean over directions, was summed with an added scattering rate η of 0.1 to 0.5 eV (a Lorentzian's half width), and fitted to 1/(ρ + aη) + cη. The result is the cells' mean ρ, and the extrapolation is our own. The atoms are at rest, so it leaves out phonons, as well as grain boundaries, surfaces, spin–orbit coupling and localisation beyond the cell.", "structures found by": "Three supercells of different shapes each had 52 Sc and 156 Al sites. In each, 6 random Al atoms were replaced by Zn. Each cell was shaken and relaxed on the learned potential PET-MAD, and PBEsol then relaxed its atoms and its cell. The disorder is frozen in, and wasn't annealed. We didn't calculate whether the crystal would hold so much, or would hold it in this form, so a real film may instead have other defects, clusters or a second phase.", "our tests": "We compared about 680 of our results with about 3 defects for each 100 sites, in PBEsol, with the dilute limit by another method and program, which they needn't match exactly. In hosts with ample carriers, about 530 defects with no spin gave a median of 0.99 times that limit, with four fifths between 0.78 and 1.22 times, and all between 0.3 and 2.5. Another 70 weak scatterers, whose limit is under 5 µΩ·cm, gave 0.8 to 2.3 times, and 34 that were run with spin 0.2 to 1.9. In semimetals and other hosts with few carriers, 46 gave 0.1 to 3.3 times. That leaves out the cases that we call unresolved and ten whose guests lay in another place, and no larger amount was compared. The functionals share these errors, so their spread is no bound on them.", "lab check": "This method narrowly passed its lab check on crystals. r²SCAN (or PBEsol, for three with moments) was off by a factor of 1.32 on average, where our limit for passing is 1.35, against the measured residual resistivities of 21 crystals with 2 to 26% of vacancies or solutes. It gave 0.6 to 1.3 times the measured value, but 3.5 times for one nitride whose perfect crystal is unstable. It put in the right order all ten pairs that differ only in amount, and whose measured values differ by over 20%. None had interstitials or exchanged atoms, and none was of NiAl, TiN, Ru, Mo, Rh or Ir.", "doubts": ["Some of these results are doubtful; see the notes after them."], "results": {"r²SCAN": {"the same for the perfect crystal, which should give zero, µΩ·cm": 0.2, "states at the Fermi level, per eV and atom": 0.29, "the perfect crystal's states there": 0.29}, "PBEsol": {"the same for the perfect crystal, which should give zero, µΩ·cm": 0.3, "states at the Fermi level, per eV and atom": 0.31, "the perfect crystal's states there": 0.31}}, "the methods' range, as % of their mean": 3, "the resistivity over the number of defects for each 100 of all the sites, µΩ·cm": {"r²SCAN": 1.0, "PBEsol": 1.0}, "each element's rough share of the states at the Fermi level within the atoms' spheres, in r²SCAN, %": {"Sc": 72, "Al": 26, "Zn": 2}, "the relaxed cells, in PBEsol": {"density, g/cm³": 3.21, "the perfect crystal's density, g/cm³": 3.09, "swelling over the perfect crystal with as many sites, % by volume (unsure by 0.5 points or more)": -0.4, "the largest principal strain of any cell against the perfect crystal, at equal volumes, % (unsure by up to 2 points)": 0.1, "rms move of the atoms from their sites, Å": 0.01, "shortest and typical distance from an atom of the first element to the nearest of the second, Å": {"Zn–Zn": [2.86, 5.19], "Zn–Sc": [2.87, 2.89], "Zn–Al": [2.83, 2.85], "Sc–Sc": [4.04, 4.06], "Sc–Al": [2.86, 2.87], "Al–Al": [2.84, 2.87]}}, "the first cell": {"vectors, Å": [[0.0, 8.142, -12.204], [0.0, 12.21, 8.134], [16.285, 0.0, 0.0]], "atoms, Å": [["Al", 16.28, 10.18, -10.17], ["Al", 2.03, 8.14, -10.17], ["Al", 2.03, 2.03, 0.0], ["Al", 16.28, 6.11, -2.04], ["Al", 2.03, 4.07, -2.04], ["Al", 2.03, 6.11, -4.06], ["Al", 16.28, 6.11, 2.03], ["Al", 2.03, 4.07, 2.03], ["Al", 2.04, 6.11, 0.0], ["Al", 16.28, 10.18, -6.1], ["Al", 2.03, 8.14, -6.1], ["Al", 2.03, 10.18, -8.13], ["Al", 0.0, 10.19, -2.0], ["Al", 2.03, 8.16, -2.02], ["Al", 2.03, 10.19, -4.07], ["Al", 16.27, 10.17, 2.02], ["Al", 2.03, 8.16, 2.02], ["Al", 16.27, 10.17, 6.08], ["Al", 2.03, 16.27, -6.09], ["Al", 2.02, 10.17, 4.07], ["Al", 0.01, 14.25, -6.08], ["Al", 2.03, 12.23, -6.09], ["Al", 2.04, 6.11, 4.06], ["Al", 2.02, 12.24, -2.04], ["Al", 16.28, 14.24, 2.03], ["Al", 2.03, 12.19, 2.01], ["Al", 2.02, 14.24, -0.01], ["Al", 16.28, 2.03, -2.04], ["Al", 2.03, 12.21, 6.1], ["Al", 2.04, 14.24, 4.06], ["Al", 16.28, 18.3, -2.04], ["Al", 2.01, 16.24, -2.06], ["Al", 2.03, 18.31, -4.07], ["Al", 16.28, 6.11, -6.1], ["Al", 2.04, 4.07, -6.1], ["Al", 2.03, 6.1, -8.14], ["Al", 4.07, 10.18, -10.17], ["Al", 6.11, 8.14, -10.17], ["Al", 6.11, 2.03, 0.0], ["Al", 4.07, 6.11, -2.04], ["Al", 6.11, 4.07, -2.04], ["Al", 6.11, 6.11, -4.07], ["Al", 4.07, 6.11, 2.03], ["Al", 6.11, 4.07, 2.03], ["Al", 6.11, 6.1, 0.0], ["Al", 4.07, 10.18, -6.1], ["Al", 6.11, 8.14, -6.1], ["Al", 6.11, 10.18, -8.14], ["Al", 4.05, 10.18, -2.02], ["Al", 6.11, 8.15, -2.04], ["Al", 6.11, 10.18, -4.06], ["Al", 4.05, 10.18, 2.02], ["Al", 6.11, 8.14, 2.03], ["Al", 6.1, 10.18, 0.0], ["Al", 4.07, 10.17, 6.1], ["Al", 6.11, 16.28, -6.11], ["Al", 6.11, 10.17, 4.06], ["Al", 4.05, 14.25, -6.09], ["Al", 6.11, 12.21, -6.1], ["Al", 6.1, 14.25, -8.13], ["Al", 4.06, 14.24, -2.05], ["Al", 6.1, 12.21, -2.04], ["Al", 6.1, 14.25, -4.07], ["Al", 4.06, 14.24, 2.03], ["Al", 6.1, 12.21, 2.03], ["Al", 6.1, 14.25, -0.01], ["Al", 4.07, 2.03, -2.04], ["Al", 6.11, 12.21, 6.1], ["Al", 6.11, 14.24, 4.07], ["Al", 4.06, 18.31, -2.04], ["Al", 6.11, 16.28, -2.04], ["Al", 6.11, 18.32, -4.07], ["Al", 4.07, 6.11, -6.1], ["Al", 6.1, 16.28, 2.03], ["Al", 6.1, 6.1, -8.13], ["Al", 8.14, 10.18, -10.17], ["Al", 10.18, 8.14, -10.17], ["Al", 10.18, 2.03, 0.0], ["Al", 8.14, 6.11, -2.04], ["Al", 10.18, 4.07, -2.04], ["Al", 10.18, 6.11, -4.06], ["Al", 8.14, 6.11, 2.03], ["Al", 10.18, 4.07, 2.03], ["Al", 10.18, 6.11, 0.0], ["Al", 8.14, 10.18, -6.1], ["Al", 10.18, 8.14, -6.1], ["Al", 10.18, 10.18, -8.14], ["Al", 8.16, 10.18, -2.02], ["Al", 10.18, 8.16, -2.02], ["Al", 10.18, 10.18, -4.07], ["Al", 8.15, 10.17, 2.02], ["Al", 10.18, 8.16, 2.02], ["Al", 8.14, 10.17, 6.1], ["Al", 10.18, 16.28, -6.1], ["Al", 10.19, 10.17, 4.07], ["Al", 8.14, 14.25, -6.1], ["Al", 10.18, 12.21, -6.1], ["Al", 10.18, 6.11, 4.06], ["Al", 8.14, 14.24, -2.04], ["Al", 10.18, 12.2, -2.02], ["Al", 10.18, 14.24, -4.06], ["Al", 8.14, 14.24, 2.03], ["Al", 10.18, 12.19, 2.01], ["Al", 10.18, 14.24, 0.0], ["Al", 8.14, 2.03, -2.04], ["Al", 10.18, 12.21, 6.1], ["Al", 10.18, 14.24, 4.06], ["Al", 8.14, 18.31, -2.04], ["Al", 10.18, 16.28, -2.04], ["Al", 10.18, 18.31, -4.07], ["Al", 8.14, 6.11, -6.1], ["Al", 10.18, 4.07, -6.1], ["Al", 10.18, 6.1, -8.13], ["Al", 12.22, 10.18, -10.17], ["Al", 14.25, 8.14, -10.17], ["Al", 14.25, 2.03, 0.0], ["Al", 12.21, 6.11, -2.03], ["Al", 14.25, 4.07, -2.03], ["Al", 14.25, 6.11, -4.06], ["Al", 12.21, 6.11, 2.03], ["Al", 14.25, 4.07, 2.03], ["Al", 14.25, 6.11, 0.0], ["Al", 12.21, 10.18, -6.1], ["Al", 14.25, 8.14, -6.1], ["Al", 14.25, 10.18, -8.14], ["Al", 12.22, 10.18, -2.0], ["Al", 14.25, 8.16, -2.02], ["Al", 14.25, 10.18, -4.06], ["Al", 12.23, 10.17, 2.01], ["Al", 14.25, 8.17, 2.03], ["Al", 12.23, 10.17, 6.08], ["Al", 14.25, 16.3, -6.12], ["Al", 12.22, 14.25, -6.1], ["Al", 14.25, 12.21, -6.1], ["Al", 14.25, 6.12, 4.07], ["Al", 12.21, 14.24, -2.03], ["Al", 14.27, 12.21, -2.02], ["Al", 14.27, 14.25, -4.05], ["Al", 12.22, 14.24, 2.03], ["Al", 14.25, 12.17, 2.03], ["Al", 14.27, 14.24, -0.01], ["Al", 12.22, 2.03, -2.04], ["Al", 14.25, 12.19, 6.08], ["Al", 14.25, 14.23, 4.06], ["Al", 12.22, 18.31, -2.04], ["Al", 14.27, 16.27, -2.03], ["Al", 14.25, 18.32, -4.06], ["Al", 12.21, 6.11, -6.1], ["Al", 14.25, 4.07, -6.1], ["Al", 14.25, 6.1, -8.13], ["Sc", 16.28, 20.34, -4.07], ["Sc", 16.28, 4.07, -4.07], ["Sc", 0.0, 4.07, 0.0], ["Sc", 16.28, 8.14, -8.14], ["Sc", 0.0, 8.15, -4.06], ["Sc", 16.28, 8.13, 0.0], ["Sc", 0.01, 8.13, 4.07], ["Sc", 0.0, 12.22, -8.13], ["Sc", 16.28, 12.19, -4.07], ["Sc", 16.28, 12.22, 0.01], ["Sc", 0.01, 12.21, 4.06], ["Sc", 16.27, 16.3, -4.08], ["Sc", 0.0, 16.29, 0.01], ["Sc", 4.07, 20.35, -4.07], ["Sc", 4.07, 4.07, -4.07], ["Sc", 4.07, 4.07, 0.0], ["Sc", 4.07, 8.14, -8.14], ["Sc", 4.07, 8.15, -4.07], ["Sc", 4.08, 8.13, 0.0], ["Sc", 4.07, 8.14, 4.07], ["Sc", 4.07, 12.21, -8.13], ["Sc", 4.08, 12.2, -4.07], ["Sc", 4.07, 12.22, -0.01], ["Sc", 4.07, 12.21, 4.06], ["Sc", 4.08, 16.29, -4.07], ["Sc", 4.06, 16.27, -0.01], ["Sc", 8.14, 20.35, -4.07], ["Sc", 8.14, 4.07, -4.07], ["Sc", 8.14, 4.07, 0.0], ["Sc", 8.14, 8.14, -8.14], ["Sc", 8.15, 8.14, -4.07], ["Sc", 8.13, 8.13, 0.0], ["Sc", 8.15, 8.14, 4.06], ["Sc", 8.14, 12.21, -8.14], ["Sc", 8.14, 12.21, -4.07], ["Sc", 8.13, 12.22, 0.0], ["Sc", 8.15, 12.21, 4.06], ["Sc", 8.14, 16.28, -4.07], ["Sc", 8.14, 16.28, 0.0], ["Sc", 12.22, 12.21, 8.13], ["Sc", 12.22, 4.07, -4.07], ["Sc", 12.22, 4.07, 0.0], ["Sc", 12.22, 8.14, -8.14], ["Sc", 12.21, 8.15, -4.06], ["Sc", 12.22, 8.13, 0.0], ["Sc", 12.21, 8.14, 4.06], ["Sc", 12.22, 12.21, -8.14], ["Sc", 12.22, 12.21, -4.06], ["Sc", 12.22, 12.23, 0.0], ["Sc", 12.21, 12.21, 4.06], ["Sc", 12.22, 16.28, -4.07], ["Sc", 12.22, 16.28, 0.0], ["Zn", 2.03, 10.18, 0.0], ["Zn", 0.0, 14.24, -2.04], ["Zn", 2.02, 14.25, -4.06], ["Zn", 10.19, 10.18, 0.0], ["Zn", 14.25, 10.18, -0.01], ["Zn", 14.25, 10.17, 4.06]]}, "notes_on_the_results": {"doubts": ["In r²SCAN, PBEsol and LDA a higher range of η moves the value by over 20%.", "The perfect crystal should give zero, but gives 0.29 µΩ·cm in PBEsol and 0.31 µΩ·cm in LDA, as the fit can take low transitions between a crystal's own bands for scattering. This value may be too high by about as much."]}, "run_times": ["relaxations with the learned potential PET-MAD, and not DFT, 4 runs (208 atoms): 20 to 47 s each on 4 vCPUs (AMD EPYC, Intel Xeon).", "PBEsol relaxation, in VASP, 4 runs (208 atoms): 501 to 1,957 s each on 32 vCPUs (AMD EPYC, Intel Xeon).", "r²SCAN single point with optical matrix elements, in VASP, 6 runs (208 atoms): 1,644 to 2,580 s each on 32 vCPUs (AMD EPYC).", "PBEsol single point with optical matrix elements, in VASP, 6 runs (208 atoms): 1,026 to 2,054 s each on 32 vCPUs (AMD EPYC, Intel Xeon).", "LDA single point with optical matrix elements, in VASP, 6 runs (208 atoms): 1,201 to 1,737 s each on 32 vCPUs (AMD EPYC, Intel Xeon)."]}